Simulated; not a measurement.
{"subject": "Diffusion of one Zn adatom at a close-packed step of Ta(110)", "series": ["Adatoms at a close-packed step of Ta(110), in which the adatom changes", "Zn adatoms at a close-packed step of metals' bcc (110) faces, in which the substrate's metal changes"], "substrate": "The cell has Ta₈₀ and one adatom, in 11.37 × 12.28 Å at 90°, and is 25.1 Å high. It was cut from the bcc crystal (a = 3.281 Å in PBEsol), with close-packed rows along x, and its lowest 40 atoms are held. The slab is the vicinal (5 4 1) face, whose straight steps have no kinks and lie only four or five rows apart. The clean slab was relaxed in each semilocal method, also from one random shake, which found nothing lower by over 0.02 eV. No other reconstruction was tried, whatever the real face does.", "method": {"PBEsol": "Plane-wave PAW in the DFT code, with a cutoff of 420 eV (the middle of a smooth one), 3 × 3 k-points centred on Γ, Gaussian smearing of 0.15 eV extrapolated to zero, and a dipole correction. Sites and saddles were run without spin, unless a test of each found a lower magnetic state. Each site and saddle is converged to 0.03 eV/Å on DFT's own forces, and each saddle's DFT curvature along its path is negative or nearly zero, unless a doubt says otherwise. Forces had an SCF tolerance of 1e-6 eV an atom, which is looser than the default. Each energy had the default, and the program's search for lower electronic states. In a magnetic slab that search keeps the order of the slab's moments.", "r²SCAN+rVV10": "Converged in the same way at its own lattice constant (+0.4%), with a cutoff of 450 eV. Its points began at PBEsol's, and it had no search of its own for other sites or paths.", "RPBE": "Converged in the same way at its own lattice constant (+1.8%), with a cutoff of 420 eV. Its points began at PBEsol's, and it had no search of its own for other sites or paths.", "search": "The learned potential PET-MAD-S v1.6.0, corrected to this case's 37 PBEsol points, proposed the structures. From 26 unlike places it found 4 sites and traced 5 paths between sites, and 2 exchanges with one surface atom, of which DFT followed the lowest if it came within about 0.6 eV of the hops. Every energy here is DFT's, but which sites a saddle joins, and the stability of each point in other directions, rest on that corrected potential.", "left_out": "The energies have no zero-point or thermal part, and no spin–orbit coupling. The cell is neutral, and the surface has no defects but those named."}, "known_errors": ["Against 5 measured barriers along steps, r²SCAN+rVV10's median error is 35% (0.27 eV), and against 10 measured Ehrlich–Schwoebel barriers it is 0.15 eV (120% of their mean size), with 0.68 eV the worst. PBEsol's are 39% and 136%, and RPBE's 30% and 98%. Always guessing the median measured value would err by 18% and 0.05 eV (44%), so both miss our marks. It was noticed afterwards that one measured descent probably counts from a trap at the step's brink. Counted so, r²SCAN+rVV10's median error falls to 0.10 eV (85%), which still misses. Real steps have kinks, at which descent can be easier. On flat faces, mostly of metals, r²SCAN+rVV10's barriers have a median error of 26% against 87 measurements, which misses our mark of 20%.", "Against 26 measured adsorption energies of metal atoms, nearly all on metals, r²SCAN+rVV10's median error is 26% (0.53 eV; always guessing the measured median gives 15%), and it binds too strongly in 21. That misses our mark of 10%.", "A harder search from other starts, begun on another potential, was made for 7 random cases of this sort (1 slower one had not ended, and may do worse). It changed none of 27 barriers by over 0.03 eV, and 1 more had a value in only one of the searches. Rearranged structures are only met by chance, and it met one over 0.1 eV below the usual search's lowest in none of those cases.", "In 4 random cases at steps, one more layer with a finer k-mesh and more vacuum changed barriers by a mean of 0.02 eV (4% of their mean size) and at most 0.05 eV, and adsorption energies by a mean of 0.01 eV (1% or less of their mean size) and at most 0.01 eV. It changed one case's Ehrlich–Schwoebel barriers by more, from +0.09 to -0.06 eV by a hop, and from -0.07 to -0.16 by exchange. Wider terraces weren't tried. "], "meanings": "An adsorption energy is from the clean slab and the free atom, and is negative where the atom binds. The terrace's hop runs along the step, between the first and second rows behind the edge's own. A barrier for descending counts from the lowest site at the brink, or from the terrace's if the brink has none. An Ehrlich–Schwoebel barrier is the descent's saddle less that of the terrace's hop. In an exchange the adatom takes the place of an atom of the edge, and pushes it out to the step's foot. Exchange on the terrace and along the foot isn't covered, though on some (100) faces it is the terrace's easier move.", "doubts": ["Some of these results are doubtful; see the notes after them."], "energies_eV": {"barrier for hopping on the terrace": {"PBEsol": 0.2, "r²SCAN+rVV10": 0.199, "RPBE": 0.145}, "barrier for hopping along the step's foot": {"PBEsol": 0.258, "r²SCAN+rVV10": 0.272, "RPBE": 0.198}, "barrier for descending by a hop": {"PBEsol": 0.396, "r²SCAN+rVV10": 0.477, "RPBE": 0.271}, "Ehrlich–Schwoebel barrier, by a hop": {"PBEsol": 0.295, "r²SCAN+rVV10": 0.351, "RPBE": 0.196}, "barrier for descending by exchange": {"PBEsol": 0.888, "r²SCAN+rVV10": 0.844, "RPBE": 0.902}, "Ehrlich–Schwoebel barrier, by exchange": {"PBEsol": 0.787, "r²SCAN+rVV10": 0.718, "RPBE": 0.828}, "energy at the step's foot, from the terrace": {"PBEsol": -0.482, "r²SCAN+rVV10": -0.5, "RPBE": -0.338}, "adsorption energy at the step's foot": {"PBEsol": -2.258, "r²SCAN+rVV10": -2.422, "RPBE": -1.477}}, "agreement_between_methods": ["The barrier for hopping along the step's foot spans 0.074 eV among these 3 methods, or 30% of their mean size.", "The adsorption energy at the step's foot spans 0.945 eV among these 3 methods, or 46% of their mean size.", "Of descent by a hop and descent by exchange, descent by a hop is lower in PBEsol, r²SCAN+rVV10 and RPBE.", "They agree on the sign of each energy that more than one of them gives."], "rates_per_second": {"about": "At 25, 100, 250 and 400 °C, for crossing one copy of that saddle from the site that its barrier counts from, by transition-state theory with no tunnelling or recrossing. Every method takes PBEsol's prefactors, which treat the adatom alone, on a held slab, as a quantum harmonic oscillator. The prefactors haven't been checked against measurements, and an error of 0.1 eV in a barrier changes a rate 49-fold at 25 °C and 5.6-fold at 400 °C.", "hopping on the terrace": {"prefactor": "1.3e12, 1.3e12, 1.3e12, 1.3e12 (from vibrations of 1.1, 3.2 and 4.6 THz at the site, and 2.6 and 4.8 THz across the saddle)", "note": "The barrier is under 3 kT from 400 °C in RPBE. The motion is then no longer by separate hops, and the rate is only a scale.", "PBEsol": "5.5e8, 2.6e9, 1.6e10, 4.2e10", "r²SCAN+rVV10": "5.7e8, 2.7e9, 1.6e10, 4.2e10", "RPBE": "4.7e9, 1.4e10, 5.3e10, 1.1e11", "fastest_over_slowest": "8.5, 5.5, 3.4, 2.6"}, "hopping along the step's foot": {"prefactor": "2.1e12, 2.1e12, 2.1e12, 2.1e12 (from vibrations of 2.1, 3.3 and 4.8 THz at the site, and 3.3 and 4.8 THz across the saddle)", "PBEsol": "9.1e7, 6.8e8, 6.8e9, 2.4e10", "r²SCAN+rVV10": "5.3e7, 4.4e8, 5.0e9, 1.9e10", "RPBE": "9.4e8, 4.4e9, 2.6e10, 6.8e10", "fastest_over_slowest": "18, 10, 5.2, 3.6"}, "descending by a hop": {"prefactor": "1.6e12, 1.6e12, 1.6e12, 1.6e12 (from vibrations of 1.0, 3.0 and 4.6 THz at the site, and 2.1 and 4.1 THz across the saddle)", "PBEsol": "3.2e5, 7.1e6, 2.4e8, 1.7e9", "r²SCAN+rVV10": "1.4e4, 5.8e5, 4.0e7, 4.3e8", "RPBE": "4.2e7, 3.5e8, 3.9e9, 1.5e10", "fastest_over_slowest": "3.0e3, 6.1e2, 96, 35"}, "descending by exchange": {"prefactor": "1.3e12, 1.3e12, 1.3e12, 1.3e12 (assumed to be that for hopping on the terrace, so these rates may be tenfold off or more)", "PBEsol": "1.3e-3, 1.3e0, 3.7e3, 3.0e5", "r²SCAN+rVV10": "7.1e-3, 5.2e0, 9.7e3, 6.3e5", "RPBE": "7.5e-4, 8.6e-1, 2.7e3, 2.3e5", "fastest_over_slowest": "9.6, 6.1, 3.6, 2.7"}}, "sites_and_saddles_in_PBEsol": {"terrace site": {"nearest_neighbours_A": "1 Ta at 2.65, 1 Ta at 2.66, 1 Ta at 2.87, 1 Ta at 3.15", "distance_beyond_the_edge's_row_A": -3.99, "height_over_the_edge's_row_A": 2.08, "most_displaced_atom_of_the_slab": "Ta, by 0.08 Å", "adatom's_Bader_charge_e": -0.2, "adatom's_Hirshfeld_moment_muB": 0.0, "change_in_the_work_function_eV": -0.17, "atoms_around_the_adatom_A": "Zn 0.00 0.00 0.00; Ta 1.17 0.90 -2.20; Ta -0.84 -1.87 -1.69; Ta -1.71 0.84 -2.15; Ta 2.00 -1.78 -1.66; Ta 0.16 -0.87 -4.10"}, "saddle on the terrace": {"energy_over_the_terrace_site_eV": 0.2, "nearest_neighbours_A": "1 Ta at 2.62, 1 Ta at 2.64", "distance_beyond_the_edge's_row_A": -3.9, "height_over_the_edge's_row_A": 2.24, "most_displaced_atom_of_the_slab": "Ta, by 0.08 Å", "adatom's_Bader_charge_e": -0.14, "adatom's_Hirshfeld_moment_muB": 0.0, "change_in_the_work_function_eV": -0.24, "adatom's_rough_share_of_the_motion_along_the_path": 0.99, "atoms_around_the_adatom_A": "Zn 0.00 0.00 0.00; Ta -0.46 0.95 -2.40; Ta 0.53 -1.78 -1.88; Ta -2.32 -1.70 -1.82; Ta 2.40 0.88 -2.30; Ta -3.29 0.92 -2.34"}, "site at the brink": {"energy_over_the_terrace_site_eV": 0.099, "nearest_neighbours_A": "1 Ta at 2.63, 1 Ta at 2.66, 2 Ta at 3.00", "distance_beyond_the_edge's_row_A": -1.19, "height_over_the_edge's_row_A": 2.08, "most_displaced_atom_of_the_slab": "Ta, by 0.15 Å", "adatom's_Bader_charge_e": -0.21, "adatom's_Hirshfeld_moment_muB": 0.0, "change_in_the_work_function_eV": -0.07, "atoms_around_the_adatom_A": "Zn 0.00 0.00 0.00; Ta -0.81 -1.70 -1.84; Ta 1.01 1.03 -2.24; Ta -1.84 0.92 -2.18; Ta 1.98 -1.45 -1.71; Ta 0.07 -0.77 -4.17"}, "saddle of the descent by a hop": {"energy_over_the_terrace_site_eV": 0.496, "nearest_neighbours_A": "1 Ta at 2.70, 1 Ta at 2.72", "distance_beyond_the_edge's_row_A": 1.24, "height_over_the_edge's_row_A": 1.97, "most_displaced_atom_of_the_slab": "Ta, by 0.05 Å", "adatom's_Bader_charge_e": -0.06, "adatom's_Hirshfeld_moment_muB": 0.0, "change_in_the_work_function_eV": -0.18, "adatom's_rough_share_of_the_motion_along_the_path": 0.99, "atoms_around_the_adatom_A": "Zn 0.00 0.00 0.00; Ta -1.37 0.85 -2.16; Ta 1.47 0.84 -2.13; Ta 0.40 -1.02 -3.92; Ta 0.41 3.37 -2.57; Ta -2.44 -1.02 -3.95"}, "saddle of the descent by exchange": {"energy_over_the_terrace_site_eV": 0.987, "nearest_neighbours_A": "1 Ta at 2.61, 1 Ta at 2.68, 1 Ta at 2.73, 1 Ta at 2.85, 1 Ta at 3.11", "distance_beyond_the_edge's_row_A": -0.64, "height_over_the_edge's_row_A": 1.14, "most_displaced_atom_of_the_slab": "Ta, by 1.70 Å, with its neighbours 1 Ta at 2.56, 1 Ta at 2.58, 1 Zn at 2.61, 1 Ta at 2.89 Å", "adatom's_Bader_charge_e": -0.42, "adatom's_Hirshfeld_moment_muB": 0.0, "change_in_the_work_function_eV": 0.0, "adatom's_rough_share_of_the_motion_along_the_path": 0.34, "atoms_around_the_adatom_A": "Zn 0.00 0.00 0.00; Ta 0.13 -2.49 -0.79; Ta -1.37 1.78 -1.45; Ta 1.57 1.75 -1.38; Ta 2.53 -0.89 -0.97; Ta -2.81 -0.79 -1.07; Ta 0.60 -0.11 -3.18; Ta -2.22 -0.01 -3.45; Ta -1.35 -2.73 -2.86"}, "site at the step's foot": {"energy_over_the_terrace_site_eV": -0.482, "nearest_neighbours_A": "1 Ta at 2.59, 1 Ta at 2.78, 1 Ta at 2.80, 1 Ta at 2.95", "distance_beyond_the_edge's_row_A": 2.63, "height_over_the_edge's_row_A": -0.08, "most_displaced_atom_of_the_slab": "Ta, by 0.12 Å", "adatom's_Bader_charge_e": -0.31, "adatom's_Hirshfeld_moment_muB": 0.0, "change_in_the_work_function_eV": 0.0, "atoms_around_the_adatom_A": "Zn 0.00 0.00 0.00; Ta 0.99 0.76 -2.27; Ta -0.89 -1.97 -1.74; Ta -0.86 2.64 -0.37; Ta -1.92 0.72 -2.12; Ta 1.92 2.50 -0.40; Ta 1.94 -1.89 -1.73"}, "saddle along the step's foot": {"energy_over_the_terrace_site_eV": -0.225, "nearest_neighbours_A": "1 Ta at 2.59, 1 Ta at 2.76, 1 Ta at 2.78", "distance_beyond_the_edge's_row_A": 2.71, "height_over_the_edge's_row_A": 0.07, "most_displaced_atom_of_the_slab": "Ta, by 0.11 Å", "adatom's_Bader_charge_e": -0.22, "adatom's_Hirshfeld_moment_muB": 0.0, "change_in_the_work_function_eV": -0.02, "adatom's_rough_share_of_the_motion_along_the_path": 0.96, "atoms_around_the_adatom_A": "Zn 0.00 0.00 0.00; Ta -0.68 0.81 -2.36; Ta 0.40 -1.91 -1.95; Ta 0.42 2.69 -0.56; Ta 2.19 0.78 -2.26; Ta -2.39 2.56 -0.59; Ta -2.43 -1.84 -1.88; Ta 3.23 -1.88 -1.90"}}, "clean_surface": {"work_function_eV": {"PBEsol": 4.48, "r²SCAN+rVV10": 4.53, "RPBE": 4.24}, "largest_Hirshfeld_moment_of_an_atom_muB": {"PBEsol": 0.0, "r²SCAN+rVV10": 0.38, "RPBE": 0.0}}, "free_atom": {"moment_muB": {"PBEsol": 0.0, "r²SCAN+rVV10": 0.0, "RPBE": 0.0}}, "notes_on_the_results": {"doubts": ["For the terrace site, saddle on the terrace and saddle of the descent by exchange, the program warned in r²SCAN+rVV10 that it couldn't confirm the electronic state as the lowest.", "The clean slab is magnetic in r²SCAN+rVV10 (up to 0.38 μB on an atom), but not in PBEsol and RPBE. That magnetism may be an error of the functional, which its values then carry."]}, "run_times": ["r²SCAN+rVV10 relaxation of a bulk metal in the DFT code (1 atoms): 12 s on 8 vCPUs (AMD EPYC).", "r²SCAN+rVV10 relaxation of a clean slab (80 atoms): 391 s on one H100.", "PBEsol relaxation of a bulk metal in the DFT code (1 atoms): 8 s on 8 vCPUs (AMD EPYC).", "PBEsol relaxation of a clean slab, 2 runs (80 atoms): 20 to 40 s each on one H100.", "search for sites and paths on the learned potential PET-MAD-S v1.6.0 (81 atoms): 346 s on 8 vCPUs (AMD EPYC).", "PBEsol single points that steer the search in the DFT code, 4 runs (81 atoms): 20 to 30 s each on one H100.", "search for sites and paths on the learned potential PET-MAD-S v1.6.0, corrected to the DFT points so far, 2 runs (81 atoms): 372 to 435 s each on 8 vCPUs (Intel Xeon).", "PBEsol points that settle a minimum, and its search for lower states, in the DFT code, 3 runs (81 atoms): 46 to 60 s each on one H100.", "PBEsol points that settle a saddle, and its search for lower states, in the DFT code, 4 runs (81 atoms): 50 to 95 s each on one H100.", "PBEsol single point of a clean slab, with the search for lower states, in the DFT code (80 atoms): 34 s on one H100.", "PBEsol states of a free atom in the DFT code (1 atoms): 11 s on 8 vCPUs (AMD EPYC).", "PBEsol single points for the adatom's vibrations in the DFT code, 6 runs (81 atoms): 27 to 43 s each on one H100.", "r²SCAN+rVV10 single point of a clean slab, with the search for lower states, in the DFT code (80 atoms): 180 s on one H100.", "r²SCAN+rVV10 states of a free atom in the DFT code (1 atoms): 23 s on 8 vCPUs (AMD EPYC).", "r²SCAN+rVV10 points that settle a minimum, and its search for lower states, in the DFT code, 3 runs (81 atoms): 156 to 217 s each on one H100.", "r²SCAN+rVV10 points that settle a saddle, and its search for lower states, in the DFT code, 4 runs (81 atoms): 164 to 522 s each on one H100.", "RPBE relaxation of a bulk metal in the DFT code (1 atoms): 9 s on 8 vCPUs (AMD EPYC).", "RPBE relaxation of a clean slab, 2 runs (80 atoms): 24 to 44 s each on one H100.", "RPBE single point of a clean slab, with the search for lower states, in the DFT code (80 atoms): 39 s on one H100.", "RPBE states of a free atom in the DFT code (1 atoms): 7 s on 8 vCPUs (AMD EPYC).", "RPBE points that settle a minimum, and its search for lower states, in the DFT code, 3 runs (81 atoms): 54 to 60 s each on one H100.", "RPBE points that settle a saddle, and its search for lower states, in the DFT code, 4 runs (81 atoms): 55 to 88 s each on one H100."]}